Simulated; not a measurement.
{"formula": "VNi6Pt", "space_group": "P-6m2", "property": "relaxed structure and formation energy", "method": {"name": "r²SCAN", "program": "dft", "known_error": "On magnetic metals in our tests, it missed measured formation enthalpies by 0.08 eV per atom and volumes by 2% on average. Its competing phases and elements may have used any of our builds. Put on one zero, their energies agreed within 0.13 meV per atom in nine of ten, but about one magnetic run in fifty ended in another state."}, "notes": ["A learned potential took the relaxation's first steps, and DFT finished it. No distortion of lower symmetry was looked for, except any that an order of spins or orbitals brings, so the crystal may be unstable against one.", "The values with spin–orbit coupling rest on a further run, with no atom moved and the spins started along c. All the others leave it out.", "The hull is built from a list of measured and predicted phases of these elements, in the same method. Most of those were relaxed by a learned potential and then loosely by DFT, which in a few left the potential's cell as it was.", "In our tests the cohesive energies of 22 transition metals missed by 0.4 eV per atom on average, and a compound carries its elements' errors in proportion.", "The states at the Fermi level are averaged over about 0.1 eV.", "A label such as Ni1 counts that element's sites, in the structure's order.", "The formation energy is relative to bcc V, ferromagnetic fcc Ni and fcc Pt.", "Our list of phases has no other structure of this formula, so none was compared.", "r²SCAN can give a metal moments that are too large, or that the real one lacks, and can choose the wrong order."], "structure": {"cell": {"a": 5.053, "c": 4.107}, "sites": [["V", "1a", 0, 0, 0], ["Ni", "3j", 0.5036, 0.4964, 0], ["Ni", "3k", 0.8329, 0.1671, 0.5], ["Pt", "1d", "1/3", "2/3", 0.5]], "relaxed_in": "r²SCAN", "before_relaxation": {"source": "a calculated one from the Alexandria database", "space_group": "P-6m2", "cell": {"a": 5.11, "c": 4.142}, "sites": [["V", "1a", 0, 0, 0], ["Ni", "3j", 0.5031, 0.4969, 0], ["Ni", "3k", 0.8338, 0.1662, 0.5], ["Pt", "1d", "1/3", "2/3", 0.5]]}}, "values": {"formation_energy_eV_per_atom": -0.078, "energy_above_hull_meV_per_atom": 112, "cohesive_energy_eV_per_atom": 4.86, "band_gap_eV": 0.0, "states_at_fermi_level_per_eV_per_atom": 1.07, "unenhanced_sommerfeld_coefficient_mJ_per_K2_per_mol_of_atoms": 2.51, "density_g_per_cm3": 10.94, "volume_Å3_per_atom": 11.35, "magnetic_order": "ferrimagnetic", "kind_of_order_is_decided_in_this_method": true, "net_moment_μB_per_formula_unit": 0.7, "formation_energy_with_spin_orbit_eV_per_atom": -0.081, "band_gap_with_spin_orbit_eV": 0.0, "states_at_fermi_level_with_spin_orbit_per_eV_per_atom": 1.05, "dimensions_of_bonding": 3, "is_polar": false, "nearest_neighbours_Å": {"Ni–Ni": 2.47, "V–Ni": 2.52, "Ni–Pt": 2.53}, "neighbours": {"V": "12 Ni (6 at 2.52 and 6 at 2.53 Å) [anticuboctahedron]", "Ni1": "8 Ni (2 at 2.47, 4 at 2.51 and 2 at 2.58 Å), 2 V at 2.53 Å and 2 Pt at 2.54 Å [anticuboctahedron]", "Ni2": "8 Ni (4 at 2.51, 2 at 2.52 and 2 at 2.53 Å), 2 V at 2.52 Å and 2 Pt at 2.53 Å [anticuboctahedron]", "Pt": "12 Ni (6 at 2.53 and 6 at 2.54 Å) [anticuboctahedron]"}, "shortest_distances_of_other_pairs_Å": {"V–Pt": 3.57}, "lowest_mixture_of_other_formulas": [{"formula": "VNi2Pt", "space_group": "I-4m2", "share_of_atoms": 0.5, "formation_energy_eV_per_atom": -0.38, "structure_is_from": "Alexandria"}, {"formula": "Ni", "share_of_atoms": 0.5}], "energy_above_that_mixture_meV_per_atom": 112}, "run_times": {"relaxation_and_ground_state": ["The learned potential PET-OMat, first guess at the structure, which DFT may not use (8 atoms): 17 s on 4 vCPUs (Intel Xeon).", "r²SCAN single point (8 atoms, 150 k-points, spin-polarised): 2.0 min on 4 vCPUs (AMD EPYC).", "r²SCAN single point, 2 runs (16 atoms, spin-polarised, light settings): 3.5 min (320 k-points) and 6.3 min (384 k-points) on 16 vCPUs (AMD EPYC).", "r²SCAN relaxation, 6 runs (spin-polarised): from 13 s (8 atoms, 576 k-points, 5 steps) to 4.8 min (32 atoms, 128 k-points, 6 steps) on 16 vCPUs, summing to 13 min.", "r²SCAN relaxation (8 atoms, 576 k-points, 5 steps): 20 s on 4 vCPUs (AMD EPYC).", "r²SCAN single point, 7 runs: from 16 s (8 atoms, 640 k-points, light settings) to 82 s (16 atoms, 320 k-points, spin-polarised, light settings) on 4 vCPUs (AMD EPYC), summing to 4.2 min.", "r²SCAN single point, 2 runs (spin-polarised): 41 s (16 atoms, 864 k-points) and 3.3 min (32 atoms, 192 k-points, light settings) on 16 vCPUs (AMD EPYC).", "r²SCAN single point with band energies (8 atoms, 12×12×12 k-mesh, bands at 209 k-points, spin-polarised): 24 s on 16 vCPUs (AMD EPYC).", "r²SCAN single point with density of states (8 atoms, 252 k-points, 2,016-point k-mesh for the density of states, spin-polarised): 25 s on 4 vCPUs (AMD EPYC).", "r²SCAN+SOC single point with density of states (8 atoms, 252 k-points, 2,016-point k-mesh for the density of states): 34 s on 16 vCPUs (AMD EPYC).", "Together these used 8.0 vCPU-hours."]}}